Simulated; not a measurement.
{"formula": "LiYF4", "space_group": "I4_1/a", "property": "relaxed structure and ground state", "method": {"name": "PBE", "program": "dft", "in_general": "The crystal is relaxed with density functional theory in a plane-wave PAW code, using PBE, a GGA functional, with spin. DFT starts from a learned potential's guess (PET-MAD or PET-OMat) where that lies near the starting structure, and from the starting structure too where the guess goes far. A few collinear magnetic orders are tried wherever a moment survives, and the relaxation keeps the starting symmetry unless such an order lowers it. All this is at 0 K, for perfectly ordered crystals, without zero-point energy, spin–orbit coupling, a Hubbard U or long-range dispersion forces."}, "values": {"volume_Å3_per_atom": 12.34, "density_g_per_cm3": 3.85, "formation_energy_eV_per_atom": -3.758, "band_gap_eV": 7.94, "least_direct_gap_eV": 7.98, "magnetic_order": "none"}, "structure": {"origin_choice": 2, "cell": {"a": 5.231, "c": 10.822}, "sites": [["Li", "4a", 0, 0.25, 0.125], ["Y", "4b", 0, 0.25, 0.625], ["F", "16f", 0.1656, 0.0325, 0.7944]], "relaxed_in": "PBE", "starting_structure": "a measured one from the Crystallography Open Database", "before_relaxation": {"space_group": "I4_1/a", "origin_choice": 2, "cell": {"a": 5.164, "c": 10.741}, "sites": [["Li", "4a", 0, 0.25, 0.125], ["Y", "4b", 0, 0.25, 0.625], ["F", "16f", 0.1645, 0.0317, 0.7937]]}}, "measured": ["Measured at an unlisted temperature: a = 5.164 Å and c = 10.741 Å (Garcia and Ryan, Acta Crystallographica C, 1993; COD 2001129). The relaxed volume is 3.4% larger. In the measured cell, the relaxed fractional coordinates put every atom within 0.01 Å of its measured place."], "notes_on_the_results": {"notes": ["Relaxed LiYF₄: space group I4_1/a, 12 atoms in the primitive cell, 12.34 Å³ per atom, 3.85 g/cm³", "Neighbours: Li has 4 F at 1.92 Å [LiF₄ tetrahedron, angles 102 to 126°]. Y has 8 F (4 at 2.26 and 4 at 2.33 Å) [YF₈ triangular dodecahedron]. F has 1 Li at 1.92 Å and 2 Y at 2.26 and 2.33 Å. The shortest Li–Y distance is 3.70 Å, Li–Li 3.76 Å and Y–Y 3.76 Å.", "Formation energy: −3.758 eV per atom, from bcc Li (space group Im-3m), hcp Y (space group P6_3/mmc) and F₂ molecules.", "Magnetism: no moments survive from a start with parallel spins.", "Band gap (PBE): 7.94 eV, indirect, from the zone-boundary point k = (0, 0, 1) to Γ. The least direct gap is 7.98 eV, at Γ. Here k is in the reciprocal axes of the conventional cell."]}, "run_times": {"this_calculation": ["PBE single point, 2 runs (12 atoms): 5 s (245 k-points) and 6 s (75 k-points, spin-polarised) on 4 vCPUs (Intel Xeon).", "PBE relaxation (12 atoms, 75 k-points, 6 steps): 12 s on 4 vCPUs (Intel Xeon).", "PBE single point with band energies, 2 runs (12 atoms, 75 k-points): 6 s (bands at 6 k-points) and 9 s (bands at 81 k-points) on 4 vCPUs (Intel Xeon).", "Together these used 2.5 vCPU-minutes."]}}